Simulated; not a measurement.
{"formula": "MoO2", "space_group": "P4_2/mnm", "property": "optical response and colour of a metal", "method": {"name": "r²SCAN+U (U = 2.7 eV on Mo)", "program": "dft", "known_error": "In our tests on 21 metals, its reflectance near 633 nm missed the measured one by 4 percentage points in the median, but by 19 to 28 in copper, TiN and AuAl₂, and in an earlier test by 38 in VN."}, "notes": ["The spectrum is that of independent particles, without local fields or spin–orbit coupling. The free electrons' damping isn't calculated, but taken as 0.1 eV. The transitions between bands are smeared by 0.1 eV, and their lifetimes, which would smooth peaks and dips, are left out.", "A reflectance is a flat surface's at normal incidence, and the colour is that of its mirror reflection in daylight. They and ε are means over polarisations. The film is free-standing and has that mean ε, and the sunlight is AM1.5G. The sphere is far smaller than the wavelength, and a value for a range is a mean over photon energy. The dip is the lowest clear local minimum from 390 to 750 nm, and its place is only rough.", "These are the figures of the magnetic order that is given, and can change much with that order. The plasma energy and colour can be far off if the moments are false.", "The lowest plasmon is taken as the first energy at which ε₁ rises through zero with an ε₂ under 2, or under 5 if that zero is sharp.", "The remaining notes are on the crystal's structure and ground state.", "r²SCAN+U can choose the wrong magnetic order, or give one to a crystal that really has none."], "caution": "The crystal's structure or ground state is in some doubt; see the notes after the results.", "structure": {"cell": {"a": 4.654, "c": 3.202}, "sites": [["Mo", "2a", 0, 0, 0], ["O", "4f", 0.3034, 0.3034, 0]], "relaxed_in": "r²SCAN+U (U = 2.7 eV on Mo)", "starting_structure": "a calculated one from the Materials Project"}, "values": {"unscreened_plasma_energy_of_free_electrons_eV": 2.21, "least_unscreened_plasma_energy_over_polarisations_eV": 1.69, "polarisation_of_plasmon_and_onset": "across c", "lowest_plasmon_eV": null, "interband_onset_eV": null, "reflectance_percent": {"450 nm": 9, "550 nm": 12, "633 nm": 24, "650 nm": 28}, "permittivity_at_633_nm": {"ε1": 0.35, "ε2": 3.4}, "dip_in_reflectance": {"wavelength_nm": 480, "reflectance_percent": 8}, "interband_ε2": {"0.5 eV": 13, "0.75 eV": 14, "1 eV": 6.7, "1.25 eV": 5.0, "1.5 eV": 6.9, "2 eV": 3.1, "3 eV": 0.78, "5 eV": 4.5}, "colour_CIELAB": {"L*": 44, "a*": 15, "b*": 14, "C*": 20}, "sunlight_absorbed_by_an_opaque_piece_percent": 71, "daylight_through_a_10_nm_film_percent": 78, "width_of_hyperbolic_range_eV": 0.0, "absorption_of_a_small_sphere_in_water_um2_per_um3": {"400 to 700 nm": 14, "700 to 1350 nm": 16}, "mean_interband_ε2_from_800_to_2500_nm": 8.8}, "ground_state": {"method": "r²SCAN+U", "program": "dft", "energy_above_hull_meV_per_atom": 0, "magnetic_order": "ferromagnetic"}, "notes_on_the_results": {"notes": ["The free electrons' plasma energy is 2.21 eV (2.4 across c and 1.7 along c). The plasmon is given for light polarised across c, where the crystal conducts best. That polarisation's ε₁ first rises through zero at 1.37 eV, but with an ε₂ of 4.5 that is too damped to count as a plasmon. With such a loss a zero counts only if its width is under a fifth of its energy, and this one's is 0.78 eV. That polarisation has no plasmon up to 24 eV.", "Up to 8 eV, the mean ε₂ of the transitions between bands has local peaks of 7.4 at 1.6 eV, 2.1 at 4.0 eV and 5.7 at 6.7 eV. For light polarised across c, the ε₂ of the transitions between bands is already over 1 at 0.3 eV, the lowest energy that is looked at, so no onset is given. But it falls under 1 higher up. Counting only energies below 5 eV, it stays there longest from 2.38 eV, and that stretch ends at 3.21 eV.", "At 633 nm, depending on the polarisation, it reflects 23% across c and 26% along c, a contrast of 3 points.", "Between 0.5 and 5 eV, a small sphere of it in water absorbs with its most prominent peak at 1.88 eV, where its cross-section for each volume is 30 μm² per μm³ and ε is −0.50 + 3.3i for the polarisation that absorbs most. The sphere's plasmon needs ε₁ near −3.5 and a small ε₂.", "From 0.48 eV to 1.36 eV, ε₁ is negative for one polarisation and positive for another, and that is the widest of several such stretches. But to count as hyperbolic it has to be larger in size than ε₂ in both, and no such range is 0.05 eV wide. Within that stretch it comes nearest at 1.00 eV, where ε is −7.2 + 8.0i across c and 7.6 + 5.7i along c.", "The remaining notes are on the crystal's structure and ground state.", "One compound that might be among its lowest competing phases, Mo₄O₁₁ (from the Materials Project, space group Pna2_1, with 60 atoms in its primitive cell), went uncalculated, so the energy above the hull may be too low.", "Learned potentials relaxed some other structures of this formula and put them higher, and DFT didn't calculate them, so one may still be lower.", "The crystal comes out as a metal with its U, which suits insulators: a U favours moments, and an order of charges or orbitals that would open a gap can be missed.", "A U works against bonds between atoms of Mo or W, and favours moments in their place: in our tests with r²SCAN, it removed the pairs of MoO₂'s measured structure, and took the real La₂Mo₂O₇ from 9 to 67 meV per atom above the hull. Here such atoms have moments and lie near enough to bond, so those moments, the structure and any gap may be false, and the crystal may seem more stable than it is."]}, "run_times": {"this_property": ["r²SCAN+U single point with independent-particle optics (6 atoms, 1,296 k-points, 34 empty bands, spin-polarised): 20 min on 4 vCPUs (AMD EPYC)."]}}